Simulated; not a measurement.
{"formula": "Mo3B2", "space_group": "Immm", "property": "plasma frequency and Fermi velocity", "method": {"name": "r²SCAN", "program": "The DFT code and BoltzTraP2 26.3.1", "known_error": "In our tests on 28 metals, its plasma frequencies missed the measured ones by 13% in the median and were mostly too high, most of all in the magnets Fe and FeSn, at 1.7 and 2.6 times the measured."}, "notes": ["BoltzTraP2 interpolated the bands from 11362 irreducible k-points. The sums over the Fermi surface are at 300 K, without spin–orbit coupling. The plasma frequency is Drude's, unscreened. All electrons are taken to have one mean free path λ, which isn't calculated. Correlations that make electrons heavier are left out."], "caution": "The crystal's structure or ground state is in some doubt; see the notes after the results.", "structure": {"cell": {"a": 3.125, "b": 4.932, "c": 7.509}, "sites": [["Mo", "2a", 0, 0, 0], ["Mo", "4j", 0.5, 0, 0.2997], ["B", "4h", 0, 0.1773, 0.5]], "relaxed_in": "r²SCAN", "starting_structure": "a calculated one from the Alexandria database"}, "values": {"plasma_frequency_eV": 4.79, "rms_fermi_velocity_1e5_m_per_s": 4.57, "resistivity_times_mean_free_path_1e-16_ohm_m2": 10.5, "lowest_plasma_frequency_eV": 4.21, "highest_plasma_frequency_eV": 5.35, "resistivity_times_mean_free_path_along_best_axis_1e-16_ohm_m2": 8.41, "resistivity_times_mean_free_path_along_worst_axis_1e-16_ohm_m2": 13.0}, "ground_state": {"method": "r²SCAN", "program": "dft", "energy_above_hull_meV_per_atom": 109, "magnetic_order": "none"}, "notes_on_the_results": {"notes": ["The plasma frequency is 5.35 eV along b, 4.75 along a and 4.21 along c, with a root mean square of 4.79. On their own k-mesh, these sums have 0.49 states per eV and atom at the Fermi level.", "The resistivity times λ is 8.41 × 10⁻¹⁶ Ω m² along b, 11.1 along a and 13.0 along c, with a harmonic mean of 10.5.", "The remaining notes are on the crystal's structure and ground state.", "Another structure of this formula, one from the Materials Project in space group P4/mbm, lies 87 meV per atom below the crystal."]}, "run_times": {"this_property": ["r²SCAN single point with band energies, 6 runs (5 atoms, 864 k-points): from 8 s (bands at 221 k-points) to 12 s (bands at 320 k-points) on 4 vCPUs (AMD EPYC), summing to 66 s.", "r²SCAN single point with band energies, 8 runs (5 atoms, 864 k-points): from 7 s (bands at 1,966 k-points) to 11 s (bands at 2,272 k-points) on 16 vCPUs (AMD EPYC), summing to 79 s.", "BoltzTraP2, band interpolation and Boltzmann transport, 3 runs (5 atoms, 5 bands): from 6 s (221 irreducible k-points) to 15 s (1,513 irreducible k-points) on 4 vCPUs (AMD EPYC), summing to 28 s.", "BoltzTraP2, band interpolation and Boltzmann transport, 2 runs (5 atoms, 5 bands): 69 s (3,932 irreducible k-points) and 7.9 min (11,362 irreducible k-points) on 32 vCPUs (AMD EPYC).", "Together these used 5.3 vCPU-hours."]}}